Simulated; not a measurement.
{"title": "A matched pair for the selective deposition of Mo: MoCl₅, with SiMe₃(NMe₂) as the inhibitor, on TaN(100) and on SiO₂", "precursor": "MoCl₅ [molybdenum pentachloride]", "inhibitor": "SiMe₃(NMe₂) [(dimethylamino)trimethylsilane]", "co-reactant": "H₂ [hydrogen]", "series": ["Selective deposition: MoCl₅ [molybdenum pentachloride], after SiMe₃(NMe₂) [(dimethylamino)trimethylsilane], on two surfaces. The first is each member in turn, and the second is amorphous SiO₂ with 4.1 OH per nm²", "Selective deposition: each precursor, after SiMe₃(NMe₂) [(dimethylamino)trimethylsilane], on two surfaces. The first is bare cubic TaN(100), distorted, and the second is amorphous SiO₂ with 4.1 OH per nm²", "Selective deposition: MoCl₅ [molybdenum pentachloride], after each inhibitor, on two surfaces. The first is bare cubic TaN(100), distorted, and the second is amorphous SiO₂ with 4.1 OH per nm²"], "method": "Plane-wave PAW DFT, on periodic slabs. Learned potentials quenched any glass and proposed the poses and paths, and r²SCAN+rVV10 refined the lowest, so it gives the structures, bond lengths and charges. The other functionals' energies are single points on those structures, with hybrids only where the slab has a gap. A lower pose or path may exist, and only a few sorts of first reaction were searched. On a layer those were up to three sorts at what is left of the surface, and one attack on the inhibitor.", "known_errors": "Such calculations failed our test of whether they predict a measured selectivity. A kinetic rule, which we fixed beforehand, turned their energies into a call of growth on one surface, on the other, or with no selectivity. It was right for 22 of 50 published cases (44%), where always saying “no selectivity” is right for 25. Of the 25 selective cases it got 6 and had 3 backwards, and it called 9 of the other 25 selective. Where all the functionals agreed it was right for 19 of 38. On 24 further cases it got 11, as does that same guess. This tests the slabs, the energies and that rule together, and says nothing of any one energy's accuracy. The simpler comparisons of rates that are given here weren't tested themselves, and neither they nor the methods' agreement should be read as a forecast of whether or where a film grows. Each surface is one small, ideal patch, which is taken to stay as it is. A rate is that of the most reactive site that was found, however scarce, so a face with few such sites can seem as reactive as one with many. Steps, grain boundaries, dirt, later reactions, the precursor's decomposition in the gas and the growth of nuclei are left out, so a ratio of first steps' rates isn't a film's selectivity. This method's transition states missed our check against measurements: r²SCAN+rVV10 put 18 of 19, mostly of small molecules on silicon and metals, lower against the gas than experiments do, and was off by 0.38 eV on average (76% of their mean size, or 3.7 decades in a rate at 250 °C), and rev-vdW-DF2 by 0.30 eV (59%). A second check judged r²SCAN+rVV10's mean errors by pass marks that we fixed beforehand. Its measurements are mostly of small molecules, and its desorptions mostly of weakly bound ones, near 200 K. The 55 free-energy barriers to desorption from metals were 22% off, mostly too high, which passes, but is no better than guessing one value for all (rev-vdW-DF2 was 30% off, mostly too low, and misses). Without Au and Ag r²SCAN+rVV10's error is 32%, which would miss. The 31 on bare oxides and graphite were 18% off, which passes (rev-vdW-DF2 was 29% off, and misses). The 20 prefactors of desorption were 1.5 decades off, mostly too high, which only just passes, but is no better than guessing one value for all. The 16 free-energy barriers to a first reaction on metals were 26% off, mostly too low, which misses (rev-vdW-DF2 was 26% off, mostly too low, and misses). The 14 free-energy barriers to a layer's decomposition on metals were 51% off, mostly too high, which misses, and is no better than guessing one value for all (rev-vdW-DF2 was 50% off, and misses). The worst was four times too high, in a perfect layer that left its fragments no free site, and 3 more layers gave no value. The 10 chances that a precursor reacts at a collision were 4.2 decades off, too high in 8, which misses, and is no better than guessing one value for all (rev-vdW-DF2 was 4.0 decades off, too high in 8, and misses). About half of those references are our estimates from the dose that saturates a face, whereas the calculation is for its best site. The 12 chances that H₂ or CH₄ reacts at a collision with a metal were 1.6 decades off, too high in 12, which passes (rev-vdW-DF2 was 1.0 decades off, too high in 10, and passes). The 43 full layers' densities were 27% off, which misses. On metals the outcome was right for 42 of 43 molecules that react on heating, and 18 of 27 that leave whole, which misses. Another 5 of its slowest cases hadn't ended. No rate was checked for a precursor of Mo, Ru or Hf, on a native oxide, or for any precursor on a layer. The TaN(100) slab isn't in its lowest form. The values here count from the slab as it was prepared, unless they say otherwise. We didn't test whether a state has taken a lower form. Our TaN(100) has only three planes, which may be too few. The SiO₂ slab isn't in its lowest form. The values here count from the slab as it was prepared, unless they say otherwise.", "definitions": "Energies are electronic ones, in eV, with no zero-point term. A binding energy, a top and a reaction energy count from the surface and the molecule apart, and are negative where they lie lower. A reaction's top is its highest saddle, or what stands in for one, and its products may lie higher still. Its barrier is that top above the whole molecule's bound state, as it's given. No barrier was searched between that state and the gas or a path's start, so the desorption barrier is taken as the binding's size. A reaction's values are those of the site where its path was followed, and its product may lie lower at another. A table of the fastest reaction's rates takes each method's own fastest at each temperature. But on a layer each reaction's way in from the gas was followed too, and gives the top where it's the harder step. A layer's loss counts from the intact layer, with any co-reactant apart. It's that of one of the better-held molecules, so a weaker one may go sooner, and the last ones later. A method that has no value for it is given r²SCAN+rVV10's in the fates. Those and the uptakes are a freshly dosed layer's, before any co-reactant. A star marks what is bound to the surface, and ·H a molecule or ligand that has taken up a hydrogen.", "rates": {"about": "Rates are by transition-state theory, from each named method's energies on r²SCAN+rVV10's structures, with a value for each temperature. The spread is the range of the methods' logarithms. rev-vdW-DF2 and optB88-vdW are close kin, so their agreement shows little. Gases are ideal, with their translation, rigid rotation, symmetry number and spin. Calculated vibrations are r²SCAN+rVV10's harmonic ones, of the whole molecule and of the surface's light atoms that it engages. A small imaginary one counts as real, and any under 50 cm⁻¹ is raised to that. Vibrations from the clean face are r²SCAN+rVV10's harmonic ones for the same sort of state without the inhibitor, so they leave out any entropy that crowding takes. Estimated vibrations come from a rule of ours, which turns a gas's rigid motions into soft vibrations and is fitted to calculated ones, so their prefactors are only typical ones. On 919 calculated states, most of them outside that fit, it misses the free energy's thermal part by 12% on average (about 13-fold in a rate at 280 °C), and by far more with bulky ligands, so it's shifted to match a like calculated state where there is one. Every site is taken to cover 0.2 nm², to match the calculated one, to ignore its neighbours and to trap each molecule that strikes it while it's empty. Desorption follows from that by detailed balance. “At once” marks a constant over kT/h, about 10¹³ s⁻¹, where this theory fails and no spread is given. A reaction's rate is how fast an unreacted site is converted for good, if that were its only reaction. A product can fall back until its by-product leaves, or until a further step uses it up, which is assumed to take a second. Only the time that a site spends unreacted is counted, so a rate can exceed that step's. A layer's group that leaves as a molecule counts as lost only once it's in the gas. An H atom that splits off an arriving molecule on a metal is assumed not to return. The rate includes the wait for a molecule, so it can't exceed the collisions, and methods that all reach that limit may still differ on the barrier. Tunnelling, other conformers and a weakly bound molecule's free gliding are left out, so the spread isn't the whole error. These are single steps on an ideal face, and not rates of growth.", "celsius": [250, 400, 550], "pressures_Pa": {"precursor": 10, "inhibitor": 100, "co-reactant": 100}}, "surfaces": {"TaN(100)": {"is": "bare cubic TaN(100), distorted", "note": "Real cubic TaN has vacancies. This perfect, thin slab distorts, which lifts one top N in four and lowers the energy by about 0.17 eV for each top Ta. That pattern is this cell's, not a measured one, and an adsorbate can change it.", "work_function_eV": {"r²SCAN+rVV10": 3.34}}, "SiO₂": {"is": "amorphous SiO₂ with 4.1 OH per nm²", "note": "This is one patch of 1.5 nm² of one glass, whose sites differ from each other and from other patches'. It has strained small rings, and hollows about 5 Å deep.", "slab's_band_edges_from_the_vacuum_eV": {"r²SCAN+rVV10": {"highest_filled": -8.15, "lowest_empty": -1.93}, "HSE06-D3(BJ)": {"highest_filled": -9.09, "lowest_empty": -1.75}}}}, "precursor_on_the_clean_surfaces": {"TaN(100)": {"cell": "1.54 nm², 96 atoms before the gas, 3×3 k-points and 510 eV", "doubts": ["Some of these results are doubtful; see the notes after them."], "whole_molecule": {"held_by": "4 bonds between its Cl and the face's Ta and 1 bond between its Mo and the face's N", "shortest_distances_Å": {"its Cl to the face's Ta": 2.41, "its Mo to the face's N": 2.25}, "its_most_stretched_bond": "Mo–Cl, by 12%", "bader_charge_of_the_bound_molecule_e": -1.8, "binding_energy_eV": {"r²SCAN+rVV10": -8.25, "rev-vdW-DF2": -7.06, "optB88-vdW": -7.48, "spread": "1.19 eV (14%)"}, "vibrations": "calculated", "desorption": {"log10_prefactor_per_second_at_400_C": 19.1, "log10_rate_constant_per_second": {"r²SCAN+rVV10": [-59.0, -41.6, -30.5], "rev-vdW-DF2": [-47.5, -32.6, -23.2], "optB88-vdW": [-51.6, -35.8, -25.8], "spread": [11.5, 9.0, 7.3]}}}, "fastest_reaction_by_r²SCAN+rVV10_at_400_C": {"equation": "MoCl₅ → MoCl₄* + Cl*", "doubts": ["Some of these results are doubtful; see the notes after them."], "sort": "scission of its Mo–Cl bond", "lengths_at_its_top_Å": {"Mo–Cl, parting": 3.07}, "bader_charge_of_the_gas's_atoms_at_its_end_e": -2.02, "barrier_eV": {"r²SCAN+rVV10": 0.86, "rev-vdW-DF2": 0.47, "optB88-vdW": 0.74, "spread": "0.39 eV (45%)"}, "top_eV": {"r²SCAN+rVV10": -7.39, "rev-vdW-DF2": -6.59, "optB88-vdW": -6.74, "spread": "0.80 eV (11%)"}, "reaction_energy_eV": {"r²SCAN+rVV10": -8.53, "rev-vdW-DF2": -7.67, "optB88-vdW": -7.77, "spread": "0.86 eV (10%)"}, "vibrations": "calculated and estimated", "log10_prefactor_per_second_at_400_C": 12.7, "notes_on_the_results": {"doubts": ["A constrained structure stands in for its transition state, so its rate is rough. By r²SCAN+rVV10 at 400 °C its product mostly falls back, so its rate rests on the assumed further step, and would be higher if that is quicker."]}}, "log10_rate_of_the_fastest_reaction_per_site_per_second": {"r²SCAN+rVV10": [2.1, 1.6, 1.2], "rev-vdW-DF2": [4.1, 3.8, 3.2], "optB88-vdW": [2.3, 1.7, 1.3], "spread": [2.0, 2.2, 2.0]}, "notes_on_the_results": {"doubts": ["The face has rearranged under the bound molecule, in that 1 of its Ta–N bonds parted. The binding includes that, and no barrier to it was searched for."]}}, "SiO₂": {"cell": "1.45 nm², 101 atoms before the gas, 1×1 k-points and 540 eV", "whole_molecule": {"held_by": "1 bond between its Mo and the face's O and 1 hydrogen bond between its Cl and the face's H", "shortest_distances_Å": {"its Mo to the face's O": 2.28, "its Cl to the face's H": 2.11}, "bader_charge_of_the_bound_molecule_e": -0.04, "binding_energy_eV": {"r²SCAN+rVV10": -1.08, "rev-vdW-DF2": -0.9, "optB88-vdW": -1.18, "HSE06-D3(BJ)": -1.15, "spread": "0.28 eV (26%)"}, "vibrations": "calculated", "desorption": {"log10_prefactor_per_second_at_400_C": 17.6, "log10_rate_constant_per_second": {"r²SCAN+rVV10": [8.3, 10.4, 11.7], "rev-vdW-DF2": [10.0, 11.7, 12.8], "optB88-vdW": [7.4, 9.7, 11.1], "HSE06-D3(BJ)": [7.6, 9.9, 11.3], "spread": [2.6, 2.0, 1.7]}}}, "fastest_reaction_by_r²SCAN+rVV10_at_400_C": {"equation": "O–H* + MoCl₅ → O–MoCl₄* + HCl", "doubts": ["Some of these results are doubtful; see the notes after them."], "sort": "exchange of its Cl with the face's O–H", "lengths_at_its_top_Å": {"O–H, parting": 1.83, "H–Cl, forming": 1.31, "Mo–O, forming": 1.96}, "barrier_eV": {"r²SCAN+rVV10": 0.66, "rev-vdW-DF2": 0.6, "optB88-vdW": 0.56, "HSE06-D3(BJ)": 0.64, "spread": "0.10 eV (15%)"}, "top_eV": {"r²SCAN+rVV10": -0.41, "rev-vdW-DF2": -0.31, "optB88-vdW": -0.62, "HSE06-D3(BJ)": -0.51, "spread": "0.31 eV (76%)"}, "reaction_energy_with_the_by_product_in_the_gas_eV": {"r²SCAN+rVV10": -0.2, "rev-vdW-DF2": -0.15, "optB88-vdW": -0.4, "HSE06-D3(BJ)": -0.35, "spread": "0.25 eV (125%)"}, "the_same_with_the_product_settled_to_a_lower_form_which_the_rates_do_not_use_eV": {"r²SCAN+rVV10": -0.67, "rev-vdW-DF2": -0.5, "optB88-vdW": -0.65, "HSE06-D3(BJ)": -0.72, "spread": "0.22 eV (33%)"}, "desorption_barrier_of_the_by_product_eV": {"r²SCAN+rVV10": 0.34, "rev-vdW-DF2": 0.31, "optB88-vdW": 0.4, "HSE06-D3(BJ)": 0.37, "spread": "0.09 eV (26%)"}, "vibrations": "calculated", "log10_prefactor_per_second_at_400_C": 13.3, "notes_on_the_results": {"doubts": ["Another proposed path, which might be lower, came to nothing in DFT."]}}, "log10_rate_of_the_fastest_reaction_per_site_per_second": {"r²SCAN+rVV10": [3.1, 2.3, 1.8], "rev-vdW-DF2": [2.2, 1.6, 1.2], "optB88-vdW": [4.1, 3.7, 3.1], "HSE06-D3(BJ)": [3.8, 3.0, 2.4], "spread": [1.9, 2.1, 1.9]}, "other_reactions": [{"equation": "MoCl₅ → MoCl₄* + Cl*", "no_result": "DFT followed it, but its top, its product or its rate was unsound, so its values are left out. As calculated it wasn't clearly faster than those that are given, though it might be."}]}}, "inhibitor_on_the_clean_surfaces": {"TaN(100)": {"cell": "1.54 nm², 96 atoms before the gas, 3×3 k-points and 510 eV", "doubts": ["Some of these results are doubtful; see the notes after them."], "whole_molecule": {"held_by": "1 bond between its N and the face's Ta", "shortest_distances_Å": {"its N to the face's Ta": 2.46}, "its_most_stretched_bond": "Si–N, by 5%", "bader_charge_of_the_bound_molecule_e": -0.03, "binding_energy_eV": {"r²SCAN+rVV10": -1.44, "rev-vdW-DF2": -1.11, "optB88-vdW": -1.23, "spread": "0.33 eV (23%)"}, "vibrations": "calculated", "desorption": {"log10_prefactor_per_second_at_400_C": 19.7, "log10_rate_constant_per_second": {"r²SCAN+rVV10": [7.0, 9.9, 11.6], "rev-vdW-DF2": [10.2, 12.3, "at once"], "optB88-vdW": [9.0, 11.4, 12.9], "spread": [3.2, 2.4, null]}}}, "fastest_reaction_by_r²SCAN+rVV10_at_400_C": {"equation": "SiMe₃(NMe₂) → C₅H₁₄NSi* + H*, by C–H scission, on the face's metal atoms", "sort": "scission of one of its C–H bonds on the face's metal atoms", "lengths_at_its_top_Å": {"C–H, parting": 1.45}, "bader_charge_of_the_gas's_atoms_at_its_end_e": -0.99, "barrier_eV": {"r²SCAN+rVV10": 0.72, "rev-vdW-DF2": 0.73, "optB88-vdW": 0.75, "spread": "0.03 eV (4%)"}, "top_eV": {"r²SCAN+rVV10": -0.72, "rev-vdW-DF2": -0.38, "optB88-vdW": -0.49, "spread": "0.34 eV (47%)"}, "vibrations": "calculated", "log10_prefactor_per_second_at_400_C": 12.5}, "log10_rate_of_the_fastest_reaction_per_site_per_second": {"r²SCAN+rVV10": [4.9, 3.5, 2.5], "rev-vdW-DF2": [1.8, 0.9, 0.4], "optB88-vdW": [2.8, 1.7, 1.0], "spread": [3.1, 2.6, 2.1]}, "other_reactions": [{"equation": "SiMe₃(NMe₂) → SiMe₃* + NMe₂*", "doubts": ["Some of these results are doubtful; see the notes after them."], "r²SCAN+rVV10": {"top_eV": -1.06}, "notes_on_the_results": {"doubts": ["At 400 °C its product mostly falls back.", "Its saddle is very loose, or another motion's."]}}], "notes_on_the_results": {"doubts": ["The single point of the bound molecule has a force of 0.18 eV/Å, where the run that made its structure had 0.02. That run had no spin, and the single point has moments."]}}, "SiO₂": {"cell": "1.45 nm², 101 atoms before the gas, 1×1 k-points and 540 eV", "whole_molecule": {"held_by": "1 hydrogen bond between its N and the face's H", "shortest_distances_Å": {"its N to the face's H": 1.61}, "its_most_stretched_bond": "Si–N, by 3%", "bader_charge_of_the_bound_molecule_e": 0.12, "binding_energy_eV": {"r²SCAN+rVV10": -1.08, "rev-vdW-DF2": -1.06, "optB88-vdW": -1.3, "HSE06-D3(BJ)": -1.18, "ωB97M-V": -1.06, "spread": "0.24 eV (22%)"}, "vibrations": "calculated", "desorption": {"log10_prefactor_per_second_at_400_C": 18.2, "log10_rate_constant_per_second": {"r²SCAN+rVV10": [8.8, 10.9, 12.2], "rev-vdW-DF2": [9.0, 11.1, 12.4], "optB88-vdW": [6.7, 9.3, 10.9], "HSE06-D3(BJ)": [7.9, 10.2, 11.7], "ωB97M-V": [9.1, 11.1, 12.4], "spread": [2.4, 1.8, 1.5]}}}, "fastest_reaction_by_r²SCAN+rVV10_at_400_C": {"equation": "O–H* + SiMe₃(NMe₂) → O–SiMe₃* + HNMe₂", "doubts": ["Some of these results are doubtful; see the notes after them."], "sort": "exchange of its NMe₂ with the face's O–H", "lengths_at_its_top_Å": {"O–H, parting": 2.16, "H–N, forming": 1.02, "Si–O, forming": 1.93}, "barrier_eV": {"r²SCAN+rVV10": 0.45, "rev-vdW-DF2": 0.48, "optB88-vdW": 0.43, "HSE06-D3(BJ)": 0.54, "ωB97M-V": 0.38, "spread": "0.16 eV (36%)"}, "top_eV": {"r²SCAN+rVV10": -0.64, "rev-vdW-DF2": -0.59, "optB88-vdW": -0.87, "HSE06-D3(BJ)": -0.64, "ωB97M-V": -0.68, "spread": "0.28 eV (44%)"}, "reaction_energy_with_the_by_product_in_the_gas_eV": {"r²SCAN+rVV10": -0.99, "rev-vdW-DF2": -0.92, "optB88-vdW": -1.02, "HSE06-D3(BJ)": -1.01, "ωB97M-V": -1.0, "spread": "0.10 eV (10%)"}, "desorption_barrier_of_the_by_product_eV": {"r²SCAN+rVV10": 0.51, "rev-vdW-DF2": 0.47, "optB88-vdW": 0.66, "HSE06-D3(BJ)": 0.54, "ωB97M-V": 0.54, "spread": "0.19 eV (37%)"}, "vibrations": "calculated", "log10_prefactor_per_second_at_400_C": 12.1, "notes_on_the_results": {"doubts": ["An approximate top stands in for its transition state, so its rate is rough.", "Its top is a saddle that a separate search of ours found, and wasn't converged again here."]}}, "log10_rate_of_the_fastest_reaction_per_site_per_second": {"r²SCAN+rVV10": [3.3, 2.4, 1.7], "rev-vdW-DF2": [2.8, 2.0, 1.4], "optB88-vdW": [5.1, 4.1, 3.2], "HSE06-D3(BJ)": [3.3, 2.3, 1.7], "ωB97M-V": [3.7, 2.6, 2.0], "spread": [2.3, 2.1, 1.8]}}}, "inhibitor_layers": {"TaN(100)": {"form": "a layer of SiC₅H₁₄N from SiMe₃(NMe₂), held by C–Ta and N–Ta bonds (SiMe₃(NMe₂) → SiC₅H₁₄N* + ½ H₂)", "doubts": ["Some of these results are doubtful; see the notes after them."], "molecules_in_the_cell": 3, "molecules_per_nm2": 1.9, "height_Å": 5.0, "bonds_to_the_face": {"C–Ta": {"for_each_molecule": 1.0, "mean_Å": 2.24}, "N–Ta": {"for_each_molecule": 1.0, "mean_Å": 2.42}}, "share_of_the_face_hidden_from_above": 0.79, "widest_opening_from_above_Å": 4.8, "widest_opening_with_one_missing_Å": 5.1, "energy_of_adding_the_first_eV": {"r²SCAN+rVV10": -2.03, "rev-vdW-DF2": -1.69, "optB88-vdW": -1.85, "spread": "0.34 eV (17%)"}, "loss_by_heat": {"equation": "C₅H₁₄NSi* → CH₂* + C₄H₁₂NSi*", "doubts": ["Only the scission of one of each molecule's Si–C bonds was searched. Its other bonds may part far sooner.", "Some of these results are doubtful; see the notes after them."], "top_eV": {"r²SCAN+rVV10": 1.7, "rev-vdW-DF2": 1.57, "optB88-vdW": 1.61, "spread": "0.13 eV (8%)"}, "reaction_energy_eV": {"r²SCAN+rVV10": 1.32, "rev-vdW-DF2": 1.22, "optB88-vdW": 1.17, "spread": "0.15 eV (11%)"}, "vibrations": "calculated and estimated", "log10_rate_of_crossing_its_top_per_molecule_per_second": {"r²SCAN+rVV10": [-3.5, 0.1, 2.4], "rev-vdW-DF2": [-2.2, 1.1, 3.2], "optB88-vdW": [-2.7, 0.8, 3.0], "spread": [1.3, 1.0, 0.8]}, "notes_on_the_results": {"doubts": ["By r²SCAN+rVV10 at 400 °C its product mostly falls back, so its rate of crossing is an upper limit on its decomposing by this path.", "In C₅H₁₄NSi* → CH₂* + C₄H₁₂NSi* nothing was followed to the gas. Its products lie where the path ended, which may be far above their lowest places. So the molecule may decompose nearly as fast as it crosses that top."]}}, "loss_by_H₂": {"equation": "C₅H₁₄NSi* + H₂ → SiMe₃(NMe₂) + H*", "doubts": ["Some of these results are doubtful; see the notes after them."], "top_eV": {"r²SCAN+rVV10": 0.41, "rev-vdW-DF2": 0.49, "optB88-vdW": 0.55, "spread": "0.14 eV (34%)"}, "reaction_energy_with_the_by_product_in_the_gas_eV": {"r²SCAN+rVV10": 1.01, "rev-vdW-DF2": 0.74, "optB88-vdW": 0.93, "spread": "0.27 eV (27%)"}, "vibrations": "calculated", "log10_rate_per_molecule_per_second": {"r²SCAN+rVV10": [-0.7, 0.2, 0.8], "rev-vdW-DF2": [-1.4, -0.4, 0.3], "optB88-vdW": [-2.1, -0.8, -0.1], "spread": [1.4, 1.0, 0.9]}, "notes_on_the_results": {"doubts": ["The layer is crowded, in that its weakest molecule gains 0.5 eV less than a lone one in r²SCAN+rVV10. Any one molecule's loss can relieve that, so a fast loss may only thin the layer.", "This is of H₂'s binding. The single point of the bound molecule, whose energy is the one used, lies 0.05 eV below the run that made its structure, so the two are probably in different electronic states."]}}, "notes_on_the_results": {"doubts": ["The program warned of the clean slab (uncompensated moments).", "The program warned of the cell with 1 molecule (density in vacuum).", "The program warned of the cell with 2 molecules (density in vacuum).", "The single point of the cell with 3 molecules lies 0.05 eV below its relaxation's last energy, so the two are in unlike electronic states.", "The program warned of the cell with 3 molecules (density in vacuum).", "The single point of the cell with 4 molecules lies 0.06 eV below its relaxation's last energy, so the two are in unlike electronic states.", "The program warned of the cell with 4 molecules (density in vacuum).", "The program warned of the layer with a hole (density in vacuum)."]}}, "SiO₂": {"form": "a layer of SiC₃H₉ from SiMe₃(NMe₂), held by Si–O bonds, in place of some of the face's H (SiMe₃(NMe₂) + H* → SiC₃H₉* + C₂H₇N)", "molecules_in_the_cell": 4, "molecules_per_nm2": 2.8, "height_Å": 3.1, "bonds_to_the_face": {"Si–O": {"for_each_molecule": 1.0, "mean_Å": 1.67}}, "share_of_the_face_hidden_from_above": 0.79, "widest_opening_from_above_Å": 3.2, "widest_opening_with_one_missing_Å": 5.1, "face's_protons_left_in_the_cell": {"O–H": 2}, "energy_of_adding_the_first_eV": {"r²SCAN+rVV10": -1.06, "rev-vdW-DF2": -0.97, "optB88-vdW": -1.11, "HSE06-D3(BJ)": -1.12, "ωB97M-V": -1.06, "spread": "0.15 eV (14%)"}, "loss_by_heat": {"equation": "C₃H₉OSi* + H* → C₃H₁₀OSi", "doubts": ["Some of these results are doubtful; see the notes after them."], "top_eV": {"r²SCAN+rVV10": 1.49, "rev-vdW-DF2": 1.39, "optB88-vdW": 1.46, "HSE06-D3(BJ)": 1.59, "ωB97M-V": 1.52, "spread": "0.20 eV (13%)"}, "reaction_energy_with_the_by_product_in_the_gas_eV": {"r²SCAN+rVV10": 2.16, "rev-vdW-DF2": 1.95, "optB88-vdW": 2.21, "HSE06-D3(BJ)": 2.31, "ωB97M-V": 2.17, "spread": "0.36 eV (17%)"}, "vibrations": "calculated and estimated", "log10_rate_per_molecule_per_second": {"r²SCAN+rVV10": [-1.4, 2.0, 4.1], "rev-vdW-DF2": [-0.4, 2.7, 4.7], "optB88-vdW": [-1.5, 2.2, 4.3], "HSE06-D3(BJ)": [-2.5, 1.3, 3.5], "ωB97M-V": [-1.7, 1.8, 3.9], "spread": [2.1, 1.4, 1.2]}, "notes_on_the_results": {"doubts": ["Its top has no imaginary vibration among the atoms that were moved, so it's very flat, or needs more of the face to move.", "A path with a saddle 0.28 eV lower was passed over, for its poorer product or its other stages.", "The step C₃H₉OSi* + H* → C₃H₁₀OSi uses up a cell's 2 remaining acidic H, so by itself it can take at most 2 of its 4 molecules, and only thins the layer.", "The layer is crowded, in that its weakest molecule gains 0.4 eV less than a lone one in r²SCAN+rVV10. Any one molecule's loss can relieve that, so a fast loss may only thin the layer."]}}, "loss_by_H₂": {"equation": "C₃H₉Si* + H₂ → C₃H₁₀Si + H*", "doubts": ["Some of these results are doubtful; see the notes after them."], "top_eV": {"r²SCAN+rVV10": 2.46, "rev-vdW-DF2": 2.38, "optB88-vdW": 2.44, "HSE06-D3(BJ)": 2.45, "ωB97M-V": 2.59, "spread": "0.21 eV (9%)"}, "reaction_energy_with_the_by_product_in_the_gas_eV": {"rev-vdW-DF2": 1.13, "optB88-vdW": 1.4, "HSE06-D3(BJ)": 1.21, "ωB97M-V": 1.29}, "vibrations": "calculated", "log10_rate_per_molecule_per_second": {"rev-vdW-DF2": [-19.4, -14.2, -10.9], "optB88-vdW": [-20.0, -14.7, -11.3], "HSE06-D3(BJ)": [-14.7, -11.3], "ωB97M-V": [-21.4, -15.8, -12.2]}, "notes_on_the_results": {"doubts": ["The layer is crowded, in that its weakest molecule gains 0.4 eV less than a lone one in r²SCAN+rVV10. Any one molecule's loss can relieve that, so a fast loss may only thin the layer."]}}}}, "precursor_on_a_full_layer": {"TaN(100)": {"note": "These take the layer as given, though r²SCAN+rVV10 doesn't show it to stay at 400 or 550 °C.", "cell": "1.54 nm², with 159 atoms in the slab and its layer, 3×3 k-points and a cutoff of 510 eV", "whole_molecule": {"held_by": "bonding of its Cl to the face's Ta and bonding of its Mo to the face's N", "shortest_distances_Å": {"its Cl to the face's Ta": 2.44}, "height_of_its_Mo_above_the_undisturbed_layer's_highest_heavy_atom_Å": -2.8, "bader_charge_of_the_bound_molecule_e": -1.81, "binding_energy_eV": {"r²SCAN+rVV10": -6.67, "rev-vdW-DF2": -5.87, "optB88-vdW": -6.01, "spread": "0.80 eV (12%)"}, "vibrations": "estimated", "desorption": {"log10_prefactor_per_second_at_400_C": 19.6, "log10_rate_constant_per_second": {"r²SCAN+rVV10": [-43.2, -29.2, -20.3], "rev-vdW-DF2": [-35.5, -23.2, -15.4], "optB88-vdW": [-36.9, -24.3, -16.3], "spread": [7.7, 6.0, 4.9]}}}, "reactions": "No further reaction was searched, since in the learned potential the precursor reacts freely with the face itself. The products of scission of its Mo–Cl bond didn't keep their bonds as DFT relaxed them."}, "SiO₂": {"note": "These take the layer as given, though r²SCAN+rVV10 doesn't show it to stay at 400 or 550 °C.", "cell": "1.45 nm², with 149 atoms in the slab and its layer, 1×1 k-points and a cutoff of 540 eV", "not_searched": ["The clean face's reaction MoCl₅ → MoCl₄* + Cl* wasn't searched here."], "whole_molecule": {"held_by": "no bond or hydrogen bond, going by distances", "shortest_distances_Å": {"its Cl to an inhibitor's H": 2.87}, "height_of_its_Mo_above_the_undisturbed_layer's_highest_heavy_atom_Å": 1.3, "bader_charge_of_the_bound_molecule_e": -0.01, "binding_energy_eV": {"r²SCAN+rVV10": -0.56, "rev-vdW-DF2": -0.51, "optB88-vdW": -0.76, "HSE06-D3(BJ)": -0.73, "spread": "0.25 eV (45%)"}, "vibrations": "estimated", "desorption": {"log10_rate_constant_per_second": {"r²SCAN+rVV10": [12.5, "at once", "at once"], "rev-vdW-DF2": [13.0, "at once", "at once"], "optB88-vdW": [10.6, 12.0, 12.8], "HSE06-D3(BJ)": [10.9, 12.2, 12.9], "spread": [2.4, null, null]}}}, "fastest_reaction_by_r²SCAN+rVV10_at_400_C": {"equation": "O–[C₃H₉Si]* + MoCl₅ → O–MoCl₄* + [C₃H₉Si]Cl, where the inhibitor's group is in square brackets", "sort": "an attack across the Si–O bond that anchors the inhibitor", "lengths_at_its_top_Å": {"Si–O, parting": 2.84, "Si–Cl, forming": 3.61, "Mo–O, forming": 1.97}, "barrier_eV": {"r²SCAN+rVV10": 1.67, "rev-vdW-DF2": 1.73, "optB88-vdW": 1.61, "HSE06-D3(BJ)": 1.74, "spread": "0.13 eV (8%)"}, "top_eV": {"r²SCAN+rVV10": 1.11, "rev-vdW-DF2": 1.22, "optB88-vdW": 0.86, "HSE06-D3(BJ)": 1.01, "spread": "0.36 eV (32%)"}, "reaction_energy_with_the_by_product_in_the_gas_eV": {"r²SCAN+rVV10": 0.11, "rev-vdW-DF2": 0.23, "optB88-vdW": 0.24, "HSE06-D3(BJ)": 0.0, "spread": "0.24 eV (218%)"}, "desorption_barrier_of_the_by_product_eV": {"r²SCAN+rVV10": 0.28, "rev-vdW-DF2": 0.19, "optB88-vdW": 0.57, "HSE06-D3(BJ)": 0.31, "spread": "0.38 eV (136%)"}, "vibrations": "estimated", "log10_prefactor_per_second_at_400_C": 12.2}, "log10_rate_of_the_fastest_reaction_per_site_per_second": {"r²SCAN+rVV10": [-12.0, -9.5, -7.8], "rev-vdW-DF2": [-13.1, -10.3, -8.5], "optB88-vdW": [-9.6, -7.6, -6.3], "HSE06-D3(BJ)": [-11.1, -8.7, -7.2], "spread": [3.5, 2.7, 2.2]}, "other_reactions": [{"equation": "O–H* + MoCl₅ → O–MoCl₄* + HCl", "doubts": ["Some of these results are doubtful; see the notes after them."], "r²SCAN+rVV10": {"top_eV": 1.68, "reaction_energy_with_the_by_product_in_the_gas_eV": 0.57}, "notes_on_the_results": {"doubts": ["Its saddle wasn't followed down to the reactants and the products."]}}]}}, "precursor_on_a_layer_with_one_molecule_missing": {"SiO₂": {"note": "These take the layer as given, though r²SCAN+rVV10 doesn't show it to stay at 400 or 550 °C.", "cell": "1.45 nm², with 137 atoms in the slab and its layer, 1×1 k-points and a cutoff of 540 eV", "not_searched": ["The clean face's reaction MoCl₅ → MoCl₄* + Cl* wasn't searched here."], "whole_molecule": {"held_by": "no bond or hydrogen bond, going by distances", "shortest_distances_Å": {"its Cl to the face's Si": 3.53}, "height_of_its_Mo_above_the_undisturbed_layer's_highest_heavy_atom_Å": 0.4, "bader_charge_of_the_bound_molecule_e": 0.0, "binding_energy_eV": {"r²SCAN+rVV10": -0.66, "rev-vdW-DF2": -0.58, "optB88-vdW": -0.86, "HSE06-D3(BJ)": -0.81, "spread": "0.28 eV (42%)"}, "vibrations": "estimated", "desorption": {"log10_prefactor_per_second_at_400_C": 16.5, "log10_rate_constant_per_second": {"r²SCAN+rVV10": [11.6, 12.7, "at once"], "rev-vdW-DF2": [12.4, "at once", "at once"], "optB88-vdW": [9.6, 11.2, 12.2], "HSE06-D3(BJ)": [10.1, 11.6, 12.5], "spread": [2.8, null, null]}}}, "fastest_reaction_by_r²SCAN+rVV10_at_400_C": {"equation": "O–H* + MoCl₅ → O–MoCl₄* + HCl", "sort": "exchange of its Cl with the face's O–H", "lengths_at_its_top_Å": {"O–H, parting": 1.31, "H–Cl, forming": 1.47, "Mo–O, forming": 1.99}, "barrier_eV": {"r²SCAN+rVV10": 0.84, "rev-vdW-DF2": 0.98, "optB88-vdW": 0.98, "HSE06-D3(BJ)": 1.0, "spread": "0.16 eV (19%)"}, "top_eV": {"r²SCAN+rVV10": 0.18, "rev-vdW-DF2": 0.41, "optB88-vdW": 0.12, "HSE06-D3(BJ)": 0.19, "spread": "0.29 eV (161%)"}, "reaction_energy_with_the_by_product_in_the_gas_eV": {"r²SCAN+rVV10": 0.12, "rev-vdW-DF2": 0.32, "optB88-vdW": 0.11, "HSE06-D3(BJ)": 0.03, "spread": "0.29 eV (242%)"}, "vibrations": "calculated and from the clean face and estimated", "log10_prefactor_per_second_at_400_C": 12.1, "notes_on_the_results": {"doubts": ["In DFT its products didn't keep the equation's bonds while they lay together on the surface, so only their energy apart is given."]}}, "log10_rate_of_the_fastest_reaction_per_site_per_second": {"r²SCAN+rVV10": [-2.1, -1.8, -1.5], "rev-vdW-DF2": [-4.3, -3.5, -3.0], "optB88-vdW": [-1.5, -1.3, -1.2], "HSE06-D3(BJ)": [-2.2, -1.9, -1.6], "spread": [2.8, 2.2, 1.8]}, "other_reactions": [{"equation": "O–[C₃H₉Si]* + MoCl₅ → O–MoCl₄* + [C₃H₉Si]Cl, where the inhibitor's group is in square brackets", "doubts": ["Some of these results are doubtful; see the notes after them."], "r²SCAN+rVV10": {"top_eV": 1.19, "reaction_energy_with_the_by_product_in_the_gas_eV": -0.05}, "notes_on_the_results": {"doubts": ["Its saddle wasn't followed down to the reactants and the products."]}}]}}, "comparison": {"about": "These are calculated steps on ideal slabs, and no forecast of whether or where a film grows, even where the methods agree. A rule that we built on such steps called 22 of 50 published cases of selective deposition rightly (44%), where always saying “no selectivity” gets 25. What follows comes from the same states as the rates above. The precursor's uptake is how often an empty site gains it for at least a second. Where the bound molecule stays that long, every collision is assumed to count, less any that a calculated saddle before that state turns back. Otherwise it's the collisions times the chance of its likeliest reaction that leaves its central atom there. It has a range where a product can fall back or carry that atom off, or where the whole molecule, if it ignored its neighbours, would fill most sites but leaves within a second, as the further step that uses that state up takes a second or no time. Where r²SCAN+rVV10 has a by-product leave within that second, its calculated exit is the further step, and gives no range. By our own criterion the inhibitor stays where a lone molecule takes the layer's form within 100 s at 100 Pa, and then can't return to the gas within a second. A form that loses an H to a metal, or an acidic one to a bare metallic nitride's N or a metal's adsorbed O (whose hop to the metal is assumed), stays instead unless it's over 0.2 eV uphill in free energy, with that H adsorbed or gone as H₂ at 0.1 Pa, and always where we lack the H's energy. The layer is then taken to be complete, unless heat removes one of its molecules, or takes one over the top of a scission on a metal (other than a β hydrogen's), within a second, which may only thin it, and the precursor then has no rate. Nor has it where a form that wouldn't last crosses such a top, or loses one of two fragments other than H, sooner than it returns to the gas. Otherwise, where no form stays the surface is taken to be clean, though a few molecules may still break there, and where only another form does, whose layer wasn't calculated, the precursor has no rate. A layer is full by our own cut-off on what a further molecule gains, and a missing molecule's site is as it was before the inhibitor came. Further bonds, cross-links and reactions of a molecule's leftover ligands are left out, and only a few sorts of loss were searched. A form that has given off a by-product is assumed not to return, though on a hydroxylated oxide it might, by taking a neighbouring OH's proton.", "the_inhibitor's_fate": {"TaN(100)": {"note": "These leave out a possible way of decomposing, which wasn't searched.", "r²SCAN+rVV10": ["stays", "may decompose", "thins or decomposes"], "rev-vdW-DF2": ["stays", "thins or decomposes", "thins or decomposes"], "optB88-vdW": ["stays", "thins or decomposes", "thins or decomposes"]}, "SiO₂": {"r²SCAN+rVV10": ["stays", "is thinned by heat", "is thinned by heat"], "rev-vdW-DF2": ["stays", "is thinned by heat", "is thinned by heat"], "optB88-vdW": ["stays", "is thinned by heat", "is thinned by heat"], "HSE06-D3(BJ)": ["stays", "is thinned by heat", "is thinned by heat"], "ωB97M-V": ["stays", "is thinned by heat", "is thinned by heat"]}}, "log10_of_the_precursor's_uptake_on_TaN(100)_over_that_on_SiO₂": {"without the inhibitor": {"r²SCAN+rVV10": [1.0, 1.8, 2.2], "rev-vdW-DF2": [2.0, 2.5, 2.8], "optB88-vdW": [0.0, 0.4, 1.0], "spread": [2.0, 2.1, 1.8]}}, "at_400_C": {"the inhibitor": "By r²SCAN+rVV10, on TaN(100) the inhibitor may decompose, and on SiO₂ it is thinned by heat. On TaN(100) heat breaks up a better-held molecule of the layer in very roughly 10^0 s (C₅H₁₄NSi* → CH₂* + C₄H₁₂NSi*, +1.3 eV), though its fragments lie so high, where its path ended, that they would nearly always rejoin. What that leaves can differ from the calculated gap. On TaN(100) H₂ removes a better-held molecule of the layer in very roughly 10^0 s (C₅H₁₄NSi* + H₂ → SiMe₃(NMe₂) + H*, +1.0 eV), which may only thin it, as it's crowded. What that leaves can differ from the calculated gap. On SiO₂ the inhibitor's own barrier is rough, as its top is no saddle. On SiO₂ heat removes a better-held molecule of the layer in very roughly 10^-2 s (C₃H₉OSi* + H* → C₃H₁₀OSi, +2.2 eV), but that uses up the acidic H, and so only thins it. What that leaves can differ from the calculated gap.", "without the inhibitor": "By r²SCAN+rVV10, on TaN(100) the precursor binds by 8.3 eV and stays, and is assumed to be taken up at every collision, which is an upper limit, as any barrier on its way in is left out. On TaN(100) the face has to rearrange to reach its bound state. On SiO₂ the precursor is taken up by reacting (O–H* + MoCl₅ → O–MoCl₄* + HCl), at about 10^2 s⁻¹. On SiO₂ that reaction may have an easier way than the one that is given, so the rate may be too low. Its calculated uptake is at least tenfold faster on TaN(100) by r²SCAN+rVV10 and rev-vdW-DF2, but within tenfold on the two by optB88-vdW. It's over 1 s⁻¹ on both by all 3 methods."}}}